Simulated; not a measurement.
{"formula": "CaAg2SnBr6", "space_group": "R-3", "property": "orbital make-up of the electronic states", "method": {"name": "r²SCAN+rVV10, with Löwdin's projections of the states", "program": "our DFT code", "known_error": "In our tests on 61 crystals, our DFT code and VASP agreed within 0.05 eV on a centre and 1 point on a share nine times in ten, but another choice of orbitals often changes a share by 10 to 60% of itself, and typically moves a centre by 0.1 eV, or by 0.3 for an early metal's d and 0.7 for a metal's p."}, "notes": ["Our DFT code projects the states on free atoms' orbitals, made orthogonal by Löwdin's method, and our own script averages over energy, so counts and shares are approximate.", "A shell's centre is the mean energy of the middle 80% of its filled states, over all its element's atoms, and its marks are the means around their 10% and 90% points. Its count includes its share of the bonds, so a formally empty shell has one too.", "Energies are from the valence-band top, and states are counted down to −12 eV, or −17 for Sn 5s, Sn 5p and Br 4p. A shell may have gaps between its marks, so its centre is a mean and needn't be a level. Weight in a distant band can pull a mark far out, and the centre too.", "The shares of the highest filled and the lowest empty state are means over any states that are degenerate with them. Those within 0.3 eV can differ, since a flatter band nearby can outweigh that state.", "The rest of the states lies in shells that aren't named, such as most elements' outer s, or in no orbital, as between the atoms. At the lowest empty state it is so large that the named shells are a poor description. Most metals' empty p shells aren't projected on, so their neighbours' counts and shares take in part of that weight.", "The empty d shell of Ca is projected on for the shares, and not for the counts.", "The d shell of Ca is wide enough to take in part of the neighbours' states, so its weight in the filled states can be too high.", "These states are calculated without spin–orbit coupling, which would split Br 4p and Sn 5p.", "The remaining notes are on the crystal's structure and ground state.", "r²SCAN+rVV10 puts Cu's and Ag's filled d levels too high, so such a compound's gap is typically 1 to 2 eV too narrow, and can close."], "caution": "The crystal's structure or ground state is in some doubt; see the notes after the results.", "values": {"filled_shells": {"Ag 4d": {"electrons_per_atom": 9.9, "centre_eV": -2.32, "lower_mark_eV": -3.5, "upper_mark_eV": -0.7}, "Sn 5s": {"electrons_per_atom": 2.0, "centre_eV": -5.07, "lower_mark_eV": -7.3, "upper_mark_eV": -0.3}, "Sn 5p": {"electrons_per_atom": 1.4, "centre_eV": null, "lower_mark_eV": null, "upper_mark_eV": -1.8}, "Br 4p": {"electrons_per_atom": 5.5, "centre_eV": -2.47, "lower_mark_eV": -3.9, "upper_mark_eV": -0.7}}, "shares_within_0.3_eV_of_the_valence_band_top_percent": {"Br 4p": 61, "Ag 4d": 22, "Sn 5s": 14, "Ca 3d": 1, "the rest": 2}, "shares_within_0.3_eV_of_the_conduction_band_bottom_percent": {"Sn 5p": 50, "Br 4p": 13, "Ca 3d": 5, "the rest": 31}, "shares_of_the_highest_filled_state_percent": {"Br 4p": 62, "Ag 4d": 23, "Sn 5s": 13, "Ca 3d": 1, "the rest": 1}, "shares_of_the_lowest_empty_state_percent": {"Sn 5p": 39, "Br 4p": 15, "Ca 3d": 2, "Ag 4d": 1, "the rest": 43}}, "structure": {"cell": {"a": 7.092, "c": 20.544}, "sites": [["Ag", "6c", 0, 0, 0.3305], ["Ca", "3a", 0, 0, 0], ["Sn", "3b", 0, 0, 0.5], ["Br", "18f", 0.001, 0.331, 0.7471]], "relaxed_in": "r²SCAN+rVV10", "starting_structure": "a calculated one from the Alexandria database"}, "ground_state": {"method": "r²SCAN+rVV10", "program": "our DFT code", "energy_above_hull_meV_per_atom": 36, "magnetic_order": "none"}, "notes_on_the_results": {"notes": ["Part of Sn 5p lies far down, among the s bands, which pull its lower mark down to −14.6 eV, and can pull its centre too, which comes out at −4.71 eV, so neither is given as a value.", "The remaining notes are on the crystal's structure and ground state.", "The crystal's relaxation moved far from the starting structure.", "The crystal's relaxation began in space group R3 with 10 atoms in the primitive cell, and ended within 0.03 Å of the higher symmetry of space group R-3."]}, "run_times": {"this_property": ["Our DFT code, r²SCAN+rVV10 single point with density of states, 2 runs (10 atoms, 5×5×5 k-mesh, 10×10×10 k-mesh for the density of states): 51 to 66 s each on 16 vCPUs (Intel Xeon).", "Of these, the runs added for the analysis of the shells (methods run: r²SCAN+rVV10) used 18 vCPU-minutes.", "Of these, the runs added for the analysis of the band edges (methods run: r²SCAN+rVV10) used 14 vCPU-minutes.", "A calculation may also rest on runs that weren't added for it."]}}